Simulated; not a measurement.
{"formula": "Sc6NbO12", "space_group": "R-3", "property": "surface energy and work function", "of": {"face": "(1 4 -5 0)", "termination": "O, with Sc6NbO10 at 0.35 Å beneath it as cut"}, "method": {"name": "r²SCAN on a slab", "program": "dft", "known_error": "In our r²SCAN tests on four faces of Fe and Ni, work functions were 0.25 to 1.0 eV too low, and Fe's mean surface energy matched measurement; other magnets' are untested."}, "notes": ["The slab was started in the crystal's magnetic order, and no other was tried at the face.", "The surface stress is rough: in our test on one face of a metal, it went from 0.8 to 1.9 N/m with the mesh and the thickness.", "The cut breaks 16.2 Sc–O (2.05 to 2.65 Å) and 3.2 Nb–O (1.98 Å) bonds per nm², for the two new faces together.", "The slab is bare and stoichiometric. A learned potential (PET-OMat) chose its cut and starting positions, from which r²SCAN relaxed it, with its middle held. A reconstruction may have been missed, and no other thickness was tried.", "The remaining notes are on the crystal's structure and ground state.", "r²SCAN can give a metal moments that are too large, or that the real one lacks, and can choose the wrong order."], "caution": "Some of these results are doubtful; see the notes after them.", "structure": {"cell": {"a": 9.28, "c": 8.731}, "sites": [["Sc", "18f", 0.0352, 0.2516, 0.642], ["Nb", "3a", 0, 0, 0], ["O", "18f", 0.0263, 0.1935, 0.8803], ["O", "18f", 0.026, 0.2146, 0.394]], "relaxed_in": "r²SCAN", "starting_structure": "a calculated one from the Alexandria database", "slab": {"atoms": 114, "thickness_A": 10.5, "surface_cell": {"a": 8.73, "b": 14.47, "gamma": 78.4}}}, "values": {"surface_energy_J_per_m2": 1.17, "work_function_eV": null, "tensile_surface_stress_averaged_over_directions_N_per_m": 1.9, "outer_atoms_move_out_from_slab_middle_A": {"O": -0.17}}, "ground_state": {"method": "r²SCAN", "program": "dft", "energy_above_hull_meV_per_atom": 72, "magnetic_order": "ferromagnetic", "kind_of_order_is_decided_in_this_method": false}, "notes_on_the_results": {"notes": ["The crystal has next to no gap, but the slab has one of 0.91 eV, and its Fermi level is taken at the middle of that. So its levels are unreliable, and aren't given as values.", "By its gap, even the slab's middle seems to have lost the crystal's carriers. So the surface energy and stress may depend on the slab's thickness, and needn't be a thick crystal's.", "The remaining notes are on the crystal's structure and ground state.", "The magnetic order is undecided, since the lowest states are too close to rank with confidence.", "The ground state's Fermi level lies about 0.2 eV below a gap of about 4.0 eV, with 1 hole between them for every 19 atoms. The crystal's carriers and moments are those of holes in its anions' p bands. A functional without exact exchange spreads such holes too far, and so can a hybrid on the same symmetric structure. A real crystal would probably trap them, on single anions or in bonds between two, and not be a magnetic metal."]}, "run_times": {"this_property": ["The learned potential PET-OMat, first guess at the structure, which DFT may not use (19 atoms): 8 s on 4 vCPUs (AMD EPYC).", "The learned potential PET-OMat, screening and relaxations of candidate slabs, 6 runs: from 9 s (at most 96 atoms) to 8.4 min (at most 96 atoms, 12 faces) on 16 vCPUs (AMD EPYC), summing to 17 min.", "r²SCAN relaxation in a fixed cell, 3 runs (spin-polarised, cell with vacuum): from 1.8 min (76 atoms, 16 k-points, 11 steps) to 15 min (114 atoms, 12 k-points, 20 steps) on 16 vCPUs (AMD EPYC), summing to 25 min.", "r²SCAN single point, 6 runs (spin-polarised): from 53 s (76 atoms, 36 k-points, cell with vacuum) to 5.5 min (114 atoms, 27 k-points, cell with vacuum) on 16 vCPUs (AMD EPYC), summing to 18 min.", "r²SCAN single point with band energies, 2 runs (114 atoms, spin-polarised, cell with vacuum): 6.8 min (27 k-points, bands at 11 k-points) and 7.7 min (28 k-points, bands at 17 k-points) on 16 vCPUs (AMD EPYC).", "Together these used 20 vCPU-hours.", "These runs were for 3 cuts of its faces together."]}}